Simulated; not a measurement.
{"material": "amorphous SiO₂/largely crystalline HfO₂ with an oxide layer of 50% Nb and 50% Ti", "family": "dipole layers between amorphous silica and largely crystalline hafnia", "design": {"dopant": "Nb", "codopant": "Ti", "share": 50}, "added_cations_1e14_per_cm2": {"Nb": 3.63, "Ti": 3.63}, "method": "Learned potentials made this structure. NEP89 quenched the two films, and PET-MAD relaxed them, and then, with every mass set to 25 u, melted the middle of the stack at 5000 K, held it at 3200 K for 4.5 ps, cooled it to 1400 K in 9 ps and then to 100 K, and relaxed it. r²SCAN at 500 eV (PAW, Γ point, dipole correction) then relaxed it for up to 12 steps, towards 0.12 eV/Å. Atoms tagged 0 stayed where the potentials put them, and those tagged 2 moved as one body. The undoped stacks' and crystalline oxides' values were calculated beforehand in the DFT code, with the same PAW files. A threshold shift is the vacuum step of a blank, which is the same stack with a layer of HfO₂, less this stack's.", "check_against_measurements": "This method missed its check: for six elements, differences between mean shifts were 0.32 V off, where 0.25 was allowed and predicting no change gives 0.44. That supports a large change's direction, and not its size. The other quantities are unchecked. No measured shift was compared for Nb. Measured with Ti alone, in other stacks: about +0.25 V for 1 nm of its oxide (Maeng et al., Applied Physics Letters 96, 082905, 2010).", "limits": "There is no silicon channel, gate metal or fixed charge, and the layer was put at the interface by hand. The potentials have no explicit long-range electrostatics. PET-MAD's energies favour large dipoles more than r²SCAN's do, so it probably exaggerates differences between layers. The slab's free faces can set its gap. The melt's height is fixed by an assumed volume for each oxide, which the added thickness mostly repeats.", "note": "This is one small glass. Its step scatters from glass to glass by 0.6 to 1.2 V, depending on the layer, so only the mean of many is a prediction. A state's shares are as the DFT code divides it among the atoms, and another division would give other shares.", "zero_of_the_shifts": "The blank only adds HfO₂ to HfO₂, which should shift nothing, yet its vacuum step lies 0.26 ± 0.05 V from that of the stack with no layer, for an unknown cause. So the zero of these shifts is unsure by about that much, and those from the blank were mostly more negative than the measured ones. This layer's mean shift is negative from the blank and positive from the stack with no layer, so the calculation doesn't show which way it moves a threshold.", "threshold_shift_of_all_cells_V": {"mean": -0.101, "standard_error": 0.06, "cells": 127, "mean_from_the_stack_with_no_layer": 0.162}, "r2SCAN": {"vacuum_step_hafnia_less_silica_eV": -1.807, "slab_gap_eV": 3.312, "highest_filled_state_shares": {"O": 0.96, "Si": 0.0, "Hf": 0.03, "Ti": 0.01, "Nb": 0.01}, "lowest_empty_state_shares": {"O": 0.18, "Si": 0.0, "Hf": 0.05, "Ti": 0.74, "Nb": 0.02}, "threshold_shift_V": -0.018, "largest_force_left_eV_per_angstrom": 0.107, "dopants": {"Nb": {"effective_coordination_number": 4.93, "oxygen_bond_angstrom": 1.943, "share_of_its_oxygens_on_Si": 0.2, "share_of_its_oxygens_on_Hf": 0.65}, "Ti": {"effective_coordination_number": 4.21, "oxygen_bond_angstrom": 1.852, "share_of_its_oxygens_on_Si": 0.11, "share_of_its_oxygens_on_Hf": 0.72}}, "Si_O_Si_bridges": 44, "oxygens_on_one_Si": 8, "O_O_bonds": 0}, "structure_from_the_learned_potentials": {"cell_angstrom": [10.5, 10.5, 29.0], "elements": "O Si O O O O O O Si Si O O O Si O O O Si O O Si O O O Si Si O Si Si Si Si O O O O O O Si Si O Si O Si O O O O O Si Si O O O Si O O O Si O O Si O Si O O Si Si O O O O O Hf O O O Hf O O O O O O O O O Hf O Hf O O O O O O O Hf O O O O O Hf O Hf O O O Hf O Hf Hf Hf O O O Hf O Hf Hf O O O Hf Hf O Hf O Hf O O Hf O O O Hf O Hf Hf Hf O Hf O O O O O O O Ti O O O O O Ti O Nb O O Ti O Nb Ti O O Nb O Nb O", "tags": "11000011000111110101000110110001100010001001010111000100100101010110100021211122221122221212212211122111121222221212111121122122212211111212211111111111111111111111111111", "positions_angstrom": [[1.836, 3.744, 13.501], [0.75, 1.18, 9.125], [7.84, 9.416, 5.504], [8.157, 5.403, 7.294], [1.144, 0.239, 5.751], [3.814, 4.537, 5.492], [6.747, 8.754, 10.075], [6.856, 0.902, 9.503], [5.002, 1.686, 6.026], [2.759, 5.348, 6.454], [5.724, 2.92, 5.281], [4.589, 1.574, 11.999], [4.627, 10.234, 10.0], [4.461, 10.482, 11.618], [7.561, 5.053, 11.444], [6.011, 7.017, 11.983], [7.448, 3.324, 8.802], [9.167, 5.203, 11.204], [1.737, 1.59, 7.873], [3.012, 9.922, 12.11], [8.158, 5.497, 5.666], [0.932, 2.723, 5.553], [3.029, 6.828, 5.873], [9.35, 5.038, 9.603], [9.664, 8.239, 11.552], [9.995, 9.21, 8.557], [9.716, 8.538, 9.973], [10.219, 4.285, 16.51], [6.322, 9.556, 6.07], [4.019, 7.942, 6.488], [8.679, 4.283, 8.344], [5.429, 5.723, 9.798], [9.779, 6.623, 11.716], [1.177, 5.092, 6.353], [6.14, 9.698, 7.688], [0.122, 8.522, 5.508], [10.382, 5.889, 16.532], [4.744, 5.787, 8.35], [5.435, 4.437, 5.735], [9.903, 0.354, 8.606], [6.014, 5.53, 11.314], [5.652, 0.36, 5.41], [0.051, 3.935, 6.131], [6.978, 8.038, 19.698], [9.838, 3.474, 7.526], [5.119, 2.934, 9.849], [8.956, 8.503, 7.544], [1.469, 0.071, 10.119], [1.47, 10.271, 11.712], [6.238, 2.279, 8.902], [4.578, 7.365, 7.925], [5.369, 8.294, 5.656], [9.338, 4.465, 5.177], [6.664, 8.485, 11.684], [8.583, 6.984, 5.266], [2.973, 9.179, 6.398], [0.463, 2.433, 10.091], [1.333, 9.26, 6.355], [5.412, 1.902, 7.572], [2.82, 3.303, 11.084], [9.041, 8.372, 5.922], [5.665, 9.614, 12.332], [1.845, 1.586, 6.253], [8.206, 8.625, 12.2], [5.596, 4.886, 7.297], [4.409, 3.039, 11.282], [6.079, 9.986, 9.264], [3.397, 1.702, 5.844], [0.416, 9.103, 12.161], [3.217, 5.222, 8.037], [0.969, 8.95, 7.911], [6.674, 5.241, 5.036], [6.427, 7.753, 23.537], [5.666, 1.928, 17.747], [10.383, 6.015, 23.911], [1.439, 6.841, 19.775], [10.293, 7.76, 19.838], [9.129, 2.498, 20.225], [2.325, 9.511, 23.958], [5.13, 9.502, 23.907], [2.644, 4.255, 22.134], [10.424, 4.266, 21.947], [4.129, 9.563, 20.354], [3.438, 7.927, 18.286], [2.326, 6.005, 23.952], [7.899, 0.756, 22.146], [6.425, 0.754, 23.534], [7.571, 9.507, 23.964], [10.292, 4.164, 19.784], [10.43, 0.758, 21.95], [1.033, 9.593, 19.21], [10.375, 2.518, 23.901], [2.649, 0.756, 22.143], [3.187, 0.817, 18.218], [5.18, 7.748, 21.949], [7.902, 7.76, 22.153], [5.487, 9.512, 16.2], [9.4, 3.924, 15.169], [6.7, 3.796, 19.556], [5.173, 4.252, 21.941], [2.319, 2.51, 23.953], [5.424, 0.789, 15.336], [4.887, 0.742, 19.52], [4.868, 4.717, 15.238], [2.452, 2.787, 17.927], [10.432, 7.772, 21.958], [1.411, 8.133, 16.656], [7.896, 4.262, 22.141], [3.764, 6.005, 22.424], [7.566, 2.507, 23.952], [9.014, 6.01, 22.437], [1.176, 4.259, 23.53], [2.836, 6.02, 18.679], [5.179, 0.749, 21.946], [1.112, 2.174, 19.354], [5.128, 5.998, 23.903], [7.677, 9.559, 18.703], [9.987, 4.042, 11.997], [5.054, 7.881, 19.661], [9.334, 0.089, 16.022], [5.124, 2.506, 23.9], [9.162, 9.526, 20.339], [7.692, 6.599, 16.03], [1.182, 7.76, 23.541], [1.176, 0.759, 23.535], [9.131, 0.658, 18.2], [3.765, 9.506, 22.429], [7.571, 6.004, 23.962], [9.009, 2.511, 22.427], [9.381, 5.934, 20.227], [10.381, 9.518, 23.921], [3.76, 2.506, 22.423], [6.937, 0.808, 19.53], [6.708, 4.015, 16.855], [9.275, 8.136, 18.072], [7.645, 2.433, 18.345], [2.705, 6.525, 14.357], [6.422, 4.255, 23.529], [10.384, 0.713, 19.803], [9.018, 9.511, 22.441], [2.65, 7.758, 22.146], [2.801, 4.568, 15.054], [4.172, 2.506, 20.307], [9.227, 1.046, 14.288], [1.447, 4.499, 18.796], [1.224, 3.606, 16.378], [3.433, 9.48, 16.068], [7.989, 1.831, 16.337], [0.807, 0.327, 16.669], [8.315, 2.552, 14.69], [3.548, 2.766, 16.032], [9.424, 3.771, 17.891], [5.542, 6.28, 18.117], [5.064, 7.536, 15.724], [5.08, 4.365, 11.996], [9.343, 7.398, 16.38], [5.537, 9.563, 18.205], [1.121, 2.993, 11.909], [3.897, 4.123, 18.435], [7.542, 9.605, 16.605], [5.05, 4.156, 19.936], [1.084, 1.19, 12.457], [5.475, 2.601, 15.889], [3.041, 7.484, 15.804], [6.595, 2.896, 14.296], [9.664, 8.74, 15.281], [6.047, 5.793, 16.439], [4.189, 5.983, 20.286], [2.041, 9.705, 17.485], [2.845, 5.83, 16.684]]}, "structure_after_r2SCAN": {"cell_angstrom": [10.5, 10.5, 29.0], "elements": "O Si O O O O O O Si Si O O O Si O O O Si O O Si O O O Si Si O Si Si Si Si O O O O O O Si Si O Si O Si O O O O O Si Si O O O Si O O O Si O O Si O Si O O Si Si O O O O O Hf O O O Hf O O O O O O O O O Hf O Hf O O O O O O O Hf O O O O O Hf O Hf O O O Hf O Hf Hf Hf O O O Hf O Hf Hf O O O Hf Hf O Hf O Hf O O Hf O O O Hf O Hf Hf Hf O Hf O O O O O O O Ti O O O O O Ti O Nb O O Ti O Nb Ti O O Nb O Nb O", "tags": "11000011000111110101000110110001100010001001010111000100100101010110100021211122221122221212212211122111121222221212111121122122212211111212211111111111111111111111111111", "positions_angstrom": [[1.72, 3.798, 13.408], [0.742, 1.178, 9.11], [7.84, 9.416, 5.504], [8.157, 5.403, 7.294], [1.144, 0.239, 5.751], [3.814, 4.537, 5.492], [6.699, 8.746, 10.07], [6.834, 0.899, 9.517], [5.002, 1.686, 6.026], [2.759, 5.348, 6.454], [5.724, 2.92, 5.281], [4.559, 1.577, 11.98], [4.592, 10.234, 9.987], [4.426, 10.489, 11.604], [7.511, 5.044, 11.462], [5.973, 7.023, 11.992], [7.448, 3.324, 8.802], [9.111, 5.208, 11.204], [1.737, 1.59, 7.873], [2.982, 9.924, 12.112], [8.158, 5.497, 5.666], [0.932, 2.723, 5.553], [3.029, 6.828, 5.873], [9.31, 5.061, 9.605], [9.633, 8.244, 11.549], [9.995, 9.21, 8.557], [9.706, 8.54, 9.971], [9.903, 4.379, 16.422], [6.322, 9.556, 6.07], [4.019, 7.942, 6.488], [8.679, 4.283, 8.344], [5.419, 5.731, 9.797], [9.726, 6.626, 11.723], [1.177, 5.092, 6.353], [6.14, 9.698, 7.688], [0.122, 8.522, 5.508], [10.068, 5.983, 16.456], [4.744, 5.787, 8.35], [5.435, 4.437, 5.735], [9.903, 0.354, 8.606], [5.968, 5.532, 11.319], [5.652, 0.36, 5.41], [0.051, 3.935, 6.131], [6.646, 8.141, 19.614], [9.838, 3.474, 7.526], [5.116, 2.944, 9.846], [8.956, 8.503, 7.544], [1.458, 0.084, 10.122], [1.44, 10.279, 11.713], [6.234, 2.281, 8.904], [4.578, 7.365, 7.925], [5.369, 8.294, 5.656], [9.338, 4.465, 5.177], [6.625, 8.489, 11.676], [8.583, 6.984, 5.266], [2.973, 9.179, 6.398], [0.399, 2.435, 10.051], [1.333, 9.26, 6.355], [5.412, 1.902, 7.572], [2.773, 3.255, 11.038], [9.041, 8.372, 5.922], [5.629, 9.622, 12.326], [1.845, 1.586, 6.253], [8.17, 8.64, 12.177], [5.596, 4.886, 7.297], [4.365, 3.038, 11.258], [6.052, 9.989, 9.262], [3.397, 1.702, 5.844], [0.387, 9.107, 12.158], [3.217, 5.222, 8.037], [0.969, 8.95, 7.911], [6.674, 5.241, 5.036], [6.074, 7.84, 23.445], [5.348, 2.004, 17.654], [10.031, 6.101, 23.819], [1.072, 6.939, 19.657], [9.924, 7.843, 19.753], [8.785, 2.588, 20.128], [1.973, 9.597, 23.866], [4.778, 9.589, 23.815], [2.291, 4.342, 22.042], [10.072, 4.353, 21.855], [3.794, 9.655, 20.263], [3.082, 8.035, 18.225], [1.973, 6.092, 23.86], [7.547, 0.843, 22.054], [6.073, 0.84, 23.442], [7.219, 9.594, 23.872], [9.964, 4.25, 19.689], [10.078, 0.844, 21.858], [0.683, 9.687, 19.129], [10.023, 2.605, 23.809], [2.297, 0.842, 22.051], [2.849, 0.908, 18.133], [4.828, 7.834, 21.857], [7.55, 7.847, 22.061], [5.169, 9.593, 16.107], [9.085, 4.02, 15.081], [6.352, 3.886, 19.461], [4.82, 4.339, 21.849], [1.967, 2.596, 23.861], [5.089, 0.866, 15.234], [4.548, 0.83, 19.418], [4.578, 4.799, 15.147], [2.128, 2.878, 17.845], [10.08, 7.858, 21.866], [1.091, 8.224, 16.55], [7.544, 4.348, 22.049], [3.411, 6.091, 22.332], [7.214, 2.594, 23.86], [8.662, 6.097, 22.345], [0.823, 4.346, 23.438], [2.492, 6.121, 18.59], [4.826, 0.836, 21.854], [0.77, 2.275, 19.282], [4.776, 6.085, 23.811], [7.34, 9.658, 18.607], [9.914, 4.022, 11.963], [4.726, 7.973, 19.579], [9.02, 0.164, 15.928], [4.772, 2.592, 23.808], [8.808, 9.627, 20.247], [7.363, 6.69, 15.961], [0.829, 7.847, 23.449], [0.824, 0.846, 23.443], [8.8, 0.748, 18.099], [3.413, 9.593, 22.337], [7.219, 6.09, 23.87], [8.657, 2.597, 22.335], [9.031, 6.015, 20.134], [10.029, 9.605, 23.83], [3.408, 2.593, 22.331], [6.599, 0.899, 19.438], [6.379, 4.096, 16.783], [8.936, 8.228, 17.978], [7.31, 2.529, 18.255], [2.398, 6.619, 14.267], [6.069, 4.341, 23.437], [10.043, 0.807, 19.707], [8.666, 9.597, 22.349], [2.298, 7.845, 22.054], [2.527, 4.658, 14.988], [3.818, 2.591, 20.209], [8.933, 1.12, 14.201], [1.119, 4.588, 18.7], [0.906, 3.701, 16.294], [3.12, 9.572, 16.002], [7.673, 1.932, 16.234], [0.48, 0.384, 16.592], [8.019, 2.631, 14.587], [3.246, 2.861, 15.974], [9.107, 3.861, 17.796], [5.203, 6.385, 18.037], [4.747, 7.622, 15.629], [5.003, 4.381, 11.975], [9.013, 7.481, 16.298], [5.202, 9.645, 18.112], [1.051, 2.98, 11.838], [3.569, 4.223, 18.337], [7.21, 9.71, 16.512], [4.702, 4.241, 19.843], [1.037, 1.195, 12.452], [5.169, 2.671, 15.79], [2.723, 7.587, 15.701], [6.288, 2.979, 14.214], [9.339, 8.826, 15.197], [5.723, 5.875, 16.368], [3.834, 6.071, 20.196], [1.722, 9.772, 17.421], [2.547, 5.941, 16.599]]}, "run_times": ["melt and quench of 2 cells with the learned potential PET-MAD, 64 runs (170 atoms): 3,146 to 6,176 s each on 4 vCPUs (AMD EPYC, Intel Xeon).", "r²SCAN relaxation, 128 runs (170 atoms): 121 to 944 s each on 16 vCPUs (AMD EPYC, Intel Xeon).", "HSE06 single point, 4 runs (170 atoms): 525 to 1,645 s each on 16 vCPUs (AMD EPYC, Intel Xeon)."]}